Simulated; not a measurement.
{"formula": "AgAuCl4", "space_group": "C2/c", "property": "relaxed structure and formation energy", "method": {"name": "r²SCAN+rVV10", "program": "dft", "known_error": "On layered crystals in our tests, it missed measured formation enthalpies by 0.08 eV per atom and volumes by 1.9% on average. Its competing phases and elements may have used any of our builds. Put on one zero, their energies agreed within 0.13 meV per atom in nine of ten, but about one magnetic run in fifty ended in another state."}, "notes": ["A learned potential took the relaxation's first steps, and DFT finished it. No distortion of lower symmetry was looked for, except any that an order of spins or orbitals brings, so the crystal may be unstable against one.", "The values with spin–orbit coupling rest on a further run, with no atom moved. All the others leave it out.", "The hull is built from a list of measured and predicted phases of these elements, in the same method. Most of those were relaxed by a learned potential and then loosely by DFT, which in a few left the potential's cell as it was.", "In our tests the cohesive energies of 22 transition metals missed by 0.4 eV per atom on average, and a compound carries its elements' errors in proportion.", "A label such as Cl1 counts that element's sites, in the structure's order.", "The formation energy is relative to fcc Ag, fcc Au and Cl₂ molecules.", "Our list of phases has no other structure of this formula, so none was compared.", "r²SCAN+rVV10 puts Cu's and Ag's filled d levels too high, so such a compound's gap is typically 1 to 2 eV too narrow, and can close."], "values": {"formation_energy_eV_per_atom": -0.574, "energy_above_hull_meV_per_atom": 0, "cohesive_energy_eV_per_atom": 2.61, "band_gap_eV": 0.71, "gap_is_direct": true, "least_direct_gap_eV": 0.71, "density_g_per_cm3": 5.15, "volume_Å3_per_atom": 23.98, "magnetic_order": "none", "formation_energy_with_spin_orbit_eV_per_atom": -0.582, "band_gap_with_spin_orbit_eV": 0.74, "least_direct_gap_with_spin_orbit_eV": 0.74, "dimensions_of_bonding": 2, "is_polar": false, "nearest_neighbours_Å": {"Au–Cl": 2.31, "Ag–Cl": 2.68}, "neighbours": {"Ag": "6 Cl (2 at 2.68, 2 at 2.73 and 2 at 2.87 Å) [AgCl₆ octahedron, angles 71 to 109°]", "Au": "4 Cl at 2.31 Å [AuCl₄ square]", "Cl1": "1 Au at 2.31 Å and 2 Ag at 2.68 and 2.87 Å", "Cl2": "1 Au at 2.31 Å and 1 Ag at 2.73 Å (Au–Cl–Ag 100°)"}, "shortest_distances_of_other_pairs_Å": {"Ag–Au": 3.8}, "lowest_mixture_of_other_formulas": [{"formula": "AuCl3", "space_group": "P2_1/c", "share_of_atoms": 0.444, "formation_energy_eV_per_atom": -0.454, "structure_is_from": "the Materials Project"}, {"formula": "Ag3Cl4", "space_group": "P-1", "share_of_atoms": 0.389, "formation_energy_eV_per_atom": -0.66, "structure_is_by_analogy": true}, {"formula": "AuCl2", "space_group": "P-1", "share_of_atoms": 0.167, "formation_energy_eV_per_atom": -0.421, "structure_is_from": "the Materials Project"}], "energy_above_that_mixture_meV_per_atom": -45}, "measured": ["Measured at an unlisted temperature: a = 12.612 Å, b = 4.101 Å, c = 13.089 Å and β = 118.11° (Zeitschrift für Naturforschung B 32, 741, 1977; COD 7209314). The relaxed volume is 3.6% smaller. In the measured cell, the relaxed fractional coordinates put every atom within 0.08 Å of its measured place.", "Measured: volume 24.88 Å³/atom (diffraction)."], "structure": {"cell": {"a": 12.405, "b": 4.024, "c": 13.041, "beta": 117.84}, "sites": [["Ag", "4e", 0, 0.4836, 0.25], ["Au", "4a", 0, 0, 0], ["Cl", "8f", 0.1206, 0.016, 0.4087], ["Cl", "8f", 0.1404, 0.3197, 0.6502]], "relaxed_in": "r²SCAN+rVV10", "before_relaxation": {"source": "a measured one from the Crystallography Open Database", "space_group": "C2/c", "cell": {"a": 12.612, "b": 4.101, "c": 13.089, "beta": 118.11}, "sites": [["Ag", "4e", 0, 0.4915, 0.25], ["Au", "4a", 0, 0, 0], ["Cl", "8f", 0.1179, 0.0272, 0.4112], ["Cl", "8f", 0.1383, 0.3126, 0.6467]]}}, "notes_on_the_results": {"notes": ["Through its 6 Cl, Ag shares edges with 2 Ag and 2 Au, and corners with 2 Au. Through its 4 Cl, Au shares edges with 2 Ag, and corners with 2 Ag.", "The strongest bonds, judged by their lengths, form layers, and the shortest contact between those is Cl–Cl at 3.41 Å.", "The relaxed crystal is itself among the listed phases, one from the Materials Project, and the Materials Project or the COD lists a sample in its space group.", "No lower state came from starting with parallel or opposed spins.", "The band gap is direct, at the zone-boundary point k = (1, 0, 0). Here k is in the reciprocal axes of the conventional cell."]}, "run_times": {"relaxation_and_ground_state": ["r²SCAN+rVV10 single point, 3 runs (12 atoms): from 12 s (40 k-points) to 26 s (36 k-points, spin-polarised) on 4 vCPUs, summing to 52 s.", "r²SCAN+rVV10 single point, 2 runs: 9 s (12 atoms, 200 k-points) and 11 s (24 atoms, 20 k-points, spin-polarised, light settings) on 16 vCPUs (AMD EPYC).", "r²SCAN+rVV10 relaxation, 2 runs (12 atoms): 10 s (162 k-points, 2 steps) and 17 s (100 k-points, 8 steps) on 16 vCPUs (AMD EPYC).", "r²SCAN+rVV10 single point with band energies, 2 runs (12 atoms, 108 k-points): 9 s (bands at 5 k-points) and 15 s (bands at 146 k-points) on 16 vCPUs (AMD EPYC).", "r²SCAN+rVV10+SOC single point with band energies (12 atoms, 40 k-points, bands at 12 k-points): 16 s on 16 vCPUs (AMD EPYC).", "Together these used 27 vCPU-minutes."]}}